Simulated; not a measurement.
{"formula": "ZrTi2Ir3", "space_group": "P4/mmm", "property": "plasma frequency and Fermi velocity", "method": {"name": "r²SCAN", "program": "The DFT code and BoltzTraP2 26.3.1", "known_error": "In our tests on 28 metals, its plasma frequencies missed the measured ones by 13% in the median and were mostly too high, most of all in the magnets Fe and FeSn, at 1.7 and 2.6 times the measured."}, "notes": ["BoltzTraP2 interpolated the bands from 510 irreducible k-points. The sums over the Fermi surface are at 300 K, without spin–orbit coupling. The plasma frequency is Drude's, unscreened. All electrons are taken to have one mean free path λ, which isn't calculated. Correlations that make electrons heavier are left out."], "structure": {"cell": {"a": 3.002, "c": 10.477}, "sites": [["Zr", "1a", 0, 0, 0], ["Ti", "2g", 0, 0, 0.3404], ["Ir", "1d", 0.5, 0.5, 0.5], ["Ir", "2h", 0.5, 0.5, 0.1958]], "relaxed_in": "r²SCAN", "starting_structure": "a calculated one from the Alexandria database"}, "values": {"plasma_frequency_eV": 3.65, "rms_fermi_velocity_1e5_m_per_s": 3.94, "resistivity_times_mean_free_path_1e-16_ohm_m2": 16.6, "lowest_plasma_frequency_eV": 2.03, "highest_plasma_frequency_eV": 4.23, "resistivity_times_mean_free_path_along_best_axis_1e-16_ohm_m2": 12.8, "resistivity_times_mean_free_path_along_worst_axis_1e-16_ohm_m2": 39.8}, "ground_state": {"method": "r²SCAN", "program": "dft", "energy_above_hull_meV_per_atom": 35, "magnetic_order": "none"}, "notes_on_the_results": {"notes": ["The plasma frequency is 4.23 eV in the ab plane and 2.03 along c, with a root mean square of 3.65. On their own k-mesh, these sums have 0.52 states per eV and atom at the Fermi level.", "The resistivity times λ is 12.8 × 10⁻¹⁶ Ω m² in the ab plane and 39.8 along c, with a harmonic mean of 16.6."]}, "run_times": {"this_property": ["r²SCAN single point with band energies, 4 runs (6 atoms, 486 k-points): from 13 s (bands at 84 k-points) to 27 s (bands at 320 k-points) on 4 vCPUs (AMD EPYC), summing to 87 s.", "r²SCAN single point with band energies (6 atoms, 486 k-points, bands at 510 k-points): 12 s on 16 vCPUs (AMD EPYC).", "BoltzTraP2, band interpolation and Boltzmann transport, 3 runs (6 atoms): from 5 s (9 bands, 84 irreducible k-points) to 6 s (9 bands, 510 irreducible k-points) on 4 vCPUs (Intel Xeon), summing to 16 s.", "Together these used 10 vCPU-minutes."]}}